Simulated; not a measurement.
{"formula": "Ca4InSi", "space_group": "C2/c", "property": "plasma frequency and Fermi velocity", "method": {"name": "r²SCAN", "program": "The DFT code and BoltzTraP2 26.3.1", "known_error": "In our tests on 28 metals, its plasma frequencies missed the measured ones by 13% in the median and were mostly too high, most of all in the magnets Fe and FeSn, at 1.7 and 2.6 times the measured."}, "caution": "Some of these results are doubtful; see the notes after them.", "values": {"plasma_frequency_eV": null, "rms_fermi_velocity_1e5_m_per_s": null, "resistivity_times_mean_free_path_1e-16_ohm_m2": null}, "structure": {"cell": {"a": 9.171, "b": 13.947, "c": 6.175, "beta": 109.82}, "sites": [["Ca", "8f", 0.1147, 0.1708, 0.0573], ["Ca", "8f", 0.2084, 0.4285, 0.3569], ["In", "4e", 0, 0.6339, 0.25], ["Si", "4e", 0, 0.0021, 0.25]], "relaxed_in": "r²SCAN", "starting_structure": "a calculated one from the Alexandria database"}, "ground_state": {"method": "r²SCAN", "program": "dft", "energy_above_hull_meV_per_atom": 56, "magnetic_order": "none"}, "notes_on_the_results": {"notes": ["The sums over the Fermi surface are at 300 K, without spin–orbit coupling. The plasma frequency is Drude's, unscreened. All electrons are taken to have one mean free path λ, which isn't calculated. Correlations that make electrons heavier are left out. The figures below failed a check, so they are only a guide, and aren't given as values.", "The plasma frequency is 4.25 eV along c, 0.73 along b and 0.44 normal to the bc plane, with a root mean square of 2.50. The root-mean-square velocity is 6.99 × 10⁵ m/s. On their own k-mesh, these sums have 0.15 states per eV and atom at the Fermi level.", "The resistivity times λ is 31.8 × 10⁻¹⁶ Ω m² along c, 223 along b and 528 normal to the bc plane, with a harmonic mean of 79.3.", "These figures aren't settled: between the two densest k-meshes that were used, the lowest, the middle and the highest plasma frequency differ by 0.17, 0.00 and 0.51 eV, and their root mean square by 11%.", "These figures fail our check of the slopes at some points, where the interpolated ones are about 23% too steep."]}, "run_times": {"this_property": ["r²SCAN single point with band energies, 15 runs (12 atoms, 144 k-points): from 14 s (bands at 320 k-points) to 1.7 min (bands at 2,446 k-points) on 16 vCPUs (AMD EPYC), summing to 12 min.", "BoltzTraP2, band interpolation and Boltzmann transport, 4 runs (12 atoms): from 2 s (5 bands, 64 irreducible k-points) to 6 s (6 bands, 1,200 irreducible k-points) on 4 vCPUs (AMD EPYC), summing to 15 s.", "BoltzTraP2, band interpolation and Boltzmann transport, 2 runs (12 atoms, 6 bands): 31 s (3,372 irreducible k-points) and 5.0 min (9,782 irreducible k-points) on 32 vCPUs (AMD EPYC).", "Together these used 6.2 vCPU-hours."]}}